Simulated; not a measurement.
{"formula": "CaGa2O4", "space_group": "Pnma", "property": "surface energy and band edges", "of": {"face": "(1 0 0)", "termination": "Ca, with O at 0.35 Å beneath it as cut"}, "method": {"name": "r²SCAN on a slab, with HSE06 for the band edges that are marked so", "program": "dft", "known_error": "In our tests on ten faces, ionisation energies were on average 0.4 eV off in HSE06 and 0.8 in r²SCAN, and up to 1.1 and 1.7 too low (MgO), and seven faces' affinities 0.3 and 0.4 eV off on average, and up to 0.9 and 1.2; the surface energy is untested."}, "notes": ["The band edges are the crystal's own, and leave out the face's states in the gap.", "The cut parts a slightly buckled plane of atoms, and a face that ends in the whole plane can have very different values.", "The cut breaks 19.0 Ca–O (2.36 to 2.50 Å) and 6.3 Ga–O (2.04 Å) bonds per nm², for the two new faces together.", "The slab is bare and stoichiometric. A learned potential (PET-OMat) chose its cut and starting positions, from which r²SCAN relaxed it, with its middle held. A reconstruction may have been missed.", "The remaining notes are on the crystal's structure and ground state.", "A real form can lie above another if it is made at high pressure or temperature. DFT can also misrank two forms, as r²SCAN puts rutile above anatase, and hcp Co above bcc.", "The gap in r²SCAN is typically 20 to 30% too narrow, by our tests."], "values": {"surface_energy_J_per_m2": 1.48, "ionisation_energy_eV": 5.35, "electron_affinity_eV": 1.29, "ionisation_energy_hse06_eV": 6.02, "electron_affinity_hse06_eV": 0.94, "gap_at_face_eV": 3.24, "filled_surface_states_above_valence_top_eV": 0.31, "empty_surface_states_below_conduction_bottom_eV": 0.52, "tensile_surface_stress_averaged_over_directions_N_per_m": 0.3, "outer_atoms_move_out_from_slab_middle_A": {"Ca": -0.24}}, "structure": {"cell": {"a": 9.115, "b": 2.984, "c": 10.565}, "sites": [["Ca", "4c", 0.2426, 0.25, 0.1547], ["Ga", "4c", 0.0645, 0.25, 0.3885], ["Ga", "4c", 0.0821, 0.25, 0.8959], ["O", "4c", 0.0818, 0.25, 0.5721], ["O", "4c", 0.2958, 0.25, 0.8394], ["O", "4c", 0.3824, 0.25, 0.5222], ["O", "4c", 0.4732, 0.25, 0.2836]], "relaxed_in": "r²SCAN", "starting_structure": "a calculated one from the Materials Project", "slab": {"atoms": 84, "thickness_A": 27.3, "surface_cell": {"a": 2.98, "b": 10.56, "gamma": 90.0}}}, "ground_state": {"method": "r²SCAN", "program": "dft", "energy_above_hull_meV_per_atom": 8, "magnetic_order": "none"}, "notes_on_the_results": {"notes": ["The remaining notes are on the crystal's structure and ground state.", "The crystal lies 8 meV per atom above another structure of this formula, a measured one (COD 2002270) in space group Pna2_1."]}, "run_times": {"this_property": ["The learned potential PET-OMat, first guess at the structure, which DFT may not use (28 atoms): 13 s on 4 vCPUs (Intel Xeon).", "The learned potential PET-OMat, screening and relaxations of candidate slabs, 3 runs (at most 128 atoms): from 1.9 min (1 face) to 8.1 min (13 faces) on 16 vCPUs, summing to 13 min.", "r²SCAN relaxation in a fixed cell (56 atoms, 6 k-points, cell with vacuum, 5 steps): 41 s on 4 vCPUs (AMD EPYC 9R45).", "r²SCAN single point, 4 runs: from 13 s (28 atoms, 56 k-points) to 66 s (56 atoms, 12 k-points, cell with vacuum) on 4 vCPUs, summing to 2.0 min.", "r²SCAN relaxation in a fixed cell, 5 runs (cell with vacuum): from 28 s (56 atoms, 12 k-points, 5 steps) to 62 s (84 atoms, 12 k-points, 6 steps) on 16 vCPUs (AMD EPYC), summing to 3.9 min.", "r²SCAN single point, 6 runs (cell with vacuum): from 16 s (56 atoms, 6 k-points) to 52 s (112 atoms, 12 k-points) on 16 vCPUs (AMD EPYC), summing to 3.1 min.", "r²SCAN single point, 2 runs (56 atoms, cell with vacuum): 28 s (5 k-points) and 50 s (10 k-points) on 4 vCPUs (AMD EPYC).", "r²SCAN single point with band energies, 3 runs (cell with vacuum): from 95 s (84 atoms, 14 k-points, bands at 27 k-points) to 2.3 min (112 atoms, 12 k-points, bands at 22 k-points) on 16 vCPUs (AMD EPYC), summing to 5.7 min.", "r²SCAN single point with band energies (28 atoms, 24 k-points, bands at 1 k-point): 13 s on 4 vCPUs (Intel Xeon).", "HSE06 single point with band energies (28 atoms, 24 k-points, bands at 2 k-points): 31 s on 16 vCPUs (AMD EPYC).", "HSE06 single point, 3 runs (56 atoms, cell with vacuum): from 55 s (5 k-points) to 1.9 min (10 k-points) on 16 vCPUs (AMD EPYC), summing to 4.1 min.", "Together these used 8.3 vCPU-hours.", "These runs were for 3 cuts of its faces together."]}}